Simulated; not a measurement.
{"formula": "Ga2O3", "space_group": "R-3c", "property": "a dopant's or impurity's charge states, levels and formation energy", "of": {"defect": "As on O's site"}, "series": ["Guests on O's site in Ga2O3 (R-3c)", "As on O's site in different crystals"], "results": {"r²SCAN": {"method": {"name": "r²SCAN supercell at one k-point, searched from several starting structures in PBEsol, corrected for its size, and set against HSE06's band edges, with the energies of the states that are stable or nearly so from a larger supercell of 190 atoms", "program": "VASP 6.6.1 for the supercells and the alignment of the band edges, and our DFT code for the host's permittivities, gap in HSE06 and competing phases, with our own scripts for the search, the relaxations and the size correction", "known_error": "As it's run here, 23 levels of single acceptors were 0.20 eV from measured ones on average, or 48% of their mean depth, and mostly too deep. It gave no value for 1 more, which may be the harder ones. The tests of the method as it's run here weren't blind: the calculation, and our rules for which values count, were refined after results on those cases had been seen, though nothing was fitted to them. With earlier builds and no larger supercell, a blind test missed our pass mark on 15 acceptors, whose depths were 0.20 eV from measured ones on average (75% of the mean depth), and mostly too large. Formation energies were checked only for 8 interstitial 3d metals in Si, and were 0.43 eV (16%) from measured ones on average, and mostly too low.", "formation_energies": "They are VASP's, all lowered by 0.36 eV, which is our DFT code's difference from it on single points at a charge of +5, each with its own elements. That is because VASP's PAW files here are lighter. At a charge of +7 the shifted energy still lies about 0.23 eV above our DFT code's. The codes' difference can change with the guest's valence and bonds, so at another charge most of that shift may not apply."}, "values": {"host_band_gap_in_HSE06_eV": 4.64, "stable_charges": [7, 5, 4, 3, 1, -1], "further_charges_may_be_stable": true, "transition_levels": [{"charges": "+7/+5", "above_valence_band_eV": 0.21, "below_conduction_band_eV": 4.43}, {"charges": "+5/+4", "above_valence_band_eV": 2.36, "below_conduction_band_eV": 2.28}, {"charges": "+4/+3", "above_valence_band_eV": 2.67, "below_conduction_band_eV": 1.97}, {"charges": "+3/+1", "above_valence_band_eV": 2.81, "below_conduction_band_eV": 1.83}, {"charges": "+1/-1", "above_valence_band_eV": 3.37, "below_conduction_band_eV": 1.27}], "formation_energy_with_fermi_level_at_valence_band_top_eV": {"+7": -8.76, "+5": -8.34, "+4": -5.98, "+3": -3.32, "+2": -0.08, "+1": 2.29, "0": 5.69, "-1": 9.03}, "formation_energy_with_fermi_level_in_mid_gap_eV": 3.26, "growth_for_these_energies": {"favours_the_defect": "most", "chemical_potentials_from_elements_at_0_K_eV": {"As": 0.0, "O": -2.85}, "in_equilibrium_with": ["elemental As", "solid GaAs from the Materials Project"]}, "unpaired_electrons": {"+7": 0, "+5": 0, "+4": 1, "+3": 0, "+1": 0, "-1": 0}, "capture_of_a_carrier": {"charge_before": -1, "captures": "hole", "zero_phonon_line_eV": 3.34, "relaxation_energy_eV": 0.89, "mean_phonon_energy_meV": 62, "huang_rhys_factor": 14.4, "classical_barrier_to_nonradiative_capture_eV": 1.67, "emission_peak_if_radiative_eV": 2.44, "emission_width_at_300_K_eV": 0.61}}, "bader_charges": {"method": "Bader's partition of r²SCAN's density in our DFT code, on VASP's structures and spins, in units of e. They are usually much smaller than formal charges.", "by_the_cell's_charge": {"+7": {"guest": 2.86, "nearest_neighbours": [{"element": "O", "count": 6, "mean_charge": -1.27}]}, "+5": {"nearest_neighbours": [{"element": "O", "count": 2, "mean_charge": -1.22}]}, "+4": {"guest": 1.22, "nearest_neighbours": [{"element": "O", "count": 2, "mean_charge": -1.24}]}, "+3": {"guest": 0.73, "nearest_neighbours": [{"element": "O", "count": 2, "mean_charge": -1.25}]}, "+1": {"guest": -0.05, "nearest_neighbours": [{"element": "Ga", "count": 3, "in_the_perfect_crystal": 2.01}, {"element": "O", "count": 1, "mean_charge": -1.25}]}, "−1": {"guest": -0.83, "nearest_neighbours": [{"element": "Ga", "count": 4, "mean_charge": 1.74, "in_the_perfect_crystal": 2.01}]}}}, "second_code": {"method": "Our DFT code repeated the stable states in r²SCAN as single points on VASP's structures and spins, with its own PAW files and its own energies of the elements. It then searched each for a lower electronic state, with the spin free and the atoms held. The structures, the band edges, any change in a larger supercell and any hydrogen-like estimate are taken from the first calculation, so those aren't checked.", "levels_above_valence_band": {"(+7/+5)": {"VASP_eV": 0.21, "dft_eV": 0.33, "difference_as_percent_of_the_gap": 2.5}, "(+5/+4)": {"VASP_eV": 2.36, "dft_eV": 2.4, "difference_as_percent_of_the_gap": 0.8}, "(+4/+3)": {"VASP_eV": 2.67, "dft_eV": 2.65, "difference_as_percent_of_the_gap": -0.3}, "(+3/+1)": {"VASP_eV": 2.81, "dft_eV": 2.84, "difference_as_percent_of_the_gap": 0.8}, "(+1/−1)": {"VASP_eV": 3.37, "dft_eV": 3.38, "difference_as_percent_of_the_gap": 0.3}}, "formation_energy_from_the_elements_in_mid_gap": {"VASP_eV": 6.46, "dft_eV": 6.11, "difference_as_percent": -5.5}, "search_by_charge": {"+7": "It found no state more than 0.05 eV lower.", "+5": "It found no state more than 0.05 eV lower.", "+4": "It found no state more than 0.05 eV lower.", "+3": "It found no state more than 0.05 eV lower.", "+1": "It found no state more than 0.05 eV lower.", "−1": "It found no state more than 0.05 eV lower."}}, "g0w0": {"method": "Our DFT code ran G₀W₀ from r²SCAN, without spin–orbit coupling, on the host's own cell, with a k-mesh of 3×3×3, and on the defect's closed shells, with the supercell's 80 sites and one k-point. A closed shell's quasiparticle gives the level with the atoms held, and our own code corrects that for the cell's size, taking its charge as a point. VASP's energy of the relaxation that follows is added where an electron leaves, and subtracted where one arrives. A level that takes several electrons at once is the mean of its steps. These levels weren't converged in the cell's size or checked against measurements, and a d or f level can depend strongly on the functional from which G₀W₀ starts.", "host's_gap_eV": 5.32, "levels": {"(+5/+4)": {"r²SCAN's_level_as_percent_of_HSE06's_gap": 51, "G₀W₀'s_level_above_its_valence_band_eV": 2.6, "as_percent_of_its_gap": 49, "steps": [{"from_charge": 5, "to_charge": 4, "G₀W₀'s_level_with_the_atoms_held_eV": 3.98, "change_in_a_larger_supercell_eV": -0.14}]}, "(+4/+3)": {"r²SCAN's_level_as_percent_of_HSE06's_gap": 57, "G₀W₀'s_level_above_its_valence_band_eV": 2.73, "as_percent_of_its_gap": 51, "steps": [{"from_charge": 3, "to_charge": 4, "G₀W₀'s_level_with_the_atoms_held_eV": 1.09, "change_in_a_larger_supercell_eV": -0.16}]}, "(+3/+1)": {"r²SCAN's_level_as_percent_of_HSE06's_gap": 60, "G₀W₀'s_level_above_its_valence_band_eV": 3.0, "as_percent_of_its_gap": 56, "steps": [{"from_charge": 3, "to_charge": 2, "G₀W₀'s_level_with_the_atoms_held_eV": 4.85, "change_in_a_larger_supercell_eV": 0.09}, {"from_charge": 1, "to_charge": 2, "G₀W₀'s_level_with_the_atoms_held_eV": 1.54, "r²SCAN's_relaxation_energy_eV": 0.9, "change_in_a_larger_supercell_eV": -0.02}]}, "(+1/−1)": {"r²SCAN's_level_as_percent_of_HSE06's_gap": 73, "G₀W₀'s_level_above_its_valence_band_eV": 3.63, "as_percent_of_its_gap": 68, "steps": [{"from_charge": 1, "to_charge": 0, "G₀W₀'s_level_with_the_atoms_held_eV": 5.74, "r²SCAN's_relaxation_energy_eV": 1.85, "change_in_a_larger_supercell_eV": -0.12}, {"from_charge": -1, "to_charge": 0, "G₀W₀'s_level_with_the_atoms_held_eV": 2.66, "r²SCAN's_relaxation_energy_eV": 0.89, "change_in_a_larger_supercell_eV": -0.05}]}}}}, "HSE06": {"method": {"name": "HSE06 supercell at one k-point, with the atoms relaxed from where r²SCAN left them after a search in PBEsol, and corrected for its size, with r²SCAN's changes of energy in a larger supercell of 190 atoms", "program": "Our DFT code, after the semilocal runs in VASP 6.6.1, with our own scripts for the search, the relaxations and the size correction", "known_error": "As it's run here, 22 levels of single acceptors were 0.12 eV from measured ones on average, or 29% of their mean depth. It gave no value for 2 more, which may be the harder ones. The tests of the method as it's run here weren't blind: the calculation, and our rules for which values count, were refined after results on those cases had been seen, though nothing was fitted to them."}, "values": {"host_band_gap_eV": 4.64, "stable_charges": [7, 5, 4, 3, 1, -1], "transition_levels": [{"charges": "+7/+5", "above_valence_band_eV": 0.45, "below_conduction_band_eV": 4.19}, {"charges": "+5/+4", "above_valence_band_eV": 2.38, "below_conduction_band_eV": 2.25}, {"charges": "+4/+3", "above_valence_band_eV": 2.6, "below_conduction_band_eV": 2.03}, {"charges": "+3/+1", "above_valence_band_eV": 2.87}, {"charges": "+1/-1", "above_valence_band_eV": 3.4, "below_conduction_band_eV": 1.24}]}}, "DD-RSH-CAM": {"method": {"name": "DD-RSH-CAM supercell at one k-point, with the atoms relaxed from where r²SCAN left them after a search in PBEsol, and corrected for its size, with r²SCAN's changes of energy in a larger supercell of 190 atoms", "program": "Our DFT code, after the semilocal runs in VASP 6.6.1, with our own scripts for the search, the relaxations and the size correction", "known_error": "As it's run here, 20 levels of single acceptors were 0.53 eV from measured ones on average, or 122% of their mean depth, and mostly too deep. We count that as a miss. It gave no value for 4 more, which may be the harder ones. The tests of the method as it's run here weren't blind: the calculation, and our rules for which values count, were refined after results on those cases had been seen, though nothing was fitted to them."}, "values": {"host_band_gap_eV": 5.89, "stable_charges": [7, 5, 4, 3, 1, -1], "transition_levels": [{"charges": "+7/+5", "above_valence_band_eV": 1.48, "below_conduction_band_eV": 4.42}, {"charges": "+5/+4", "above_valence_band_eV": 3.17, "below_conduction_band_eV": 2.73}, {"charges": "+4/+3", "above_valence_band_eV": 3.49, "below_conduction_band_eV": 2.41}, {"charges": "+3/+1", "above_valence_band_eV": 3.83, "below_conduction_band_eV": 2.06}, {"charges": "+1/-1", "above_valence_band_eV": 4.31, "below_conduction_band_eV": 1.58}]}}}, "formation_energy_from_the_elements_in_mid_gap": {"about": "The guest comes from its element at 0 K, and any atom that it replaces returns to its own, so no compound limits their chemical potentials. The Fermi level is in the middle of HSE06's gap, and each method has its own lowest charge there. The elements have r²SCAN's structures and magnetic orders in each method, but for weak moments and moves worth under 0.05 eV, and any change that r²SCAN found in a larger supercell is added in each. Unless it's noted otherwise, the r²SCAN and rev-vdW-DF2 values are VASP's, shifted by our DFT code's difference from it on single points in r²SCAN. The HSE06 value comes from the same code and supercells as its levels, with no dispersion forces. The rev-vdW-DF2 value comes from single points in VASP on r²SCAN's structures and spins, at each charge within 0.5 eV of the lowest in r²SCAN. HSE06's and rev-vdW-DF2's formation energies haven't been checked against measurements. The shift of VASP's values is 0.36 eV downwards.", "r²SCAN": {"program": "VASP, shifted towards our DFT code", "charge": 5, "energy_eV": 6.11}, "HSE06": {"program": "our DFT code", "charge": 5, "energy_eV": 5.84, "by_charge_with_fermi_level_at_valence_band_top_eV": {"+7": -6.66, "+5": -5.76, "+4": -3.37, "+3": -0.77, "+1": 4.97, "−1": 11.77}}, "rev-vdW-DF2": {"program": "VASP, shifted towards our DFT code", "charge": 5, "energy_eV": 5.83}, "agreement": {"on_the_sign": "they agree", "spread_eV": 0.28, "spread_as_percent_of_the_mean_size": 5}}, "explaining_quantities": {"about": "These are for the first supercell, and the charges that came out stable, except those whose energy is only an estimate. Each functional relaxes from the last one's structure, and stops once it's predicted to gain under 8 meV more (16 in r²SCAN, after its first step), so distances may be a few hundredths of an Å off its own minimum, or still the last one's. One k-point can split bonds that should be equal, by as much as 6% for a soft centre in a narrow gap, and so a splitting of that size doesn't show a real distortion. A guest's move off its site may be false too. Orbitals are Kohn–Sham ones at the supercell's one k-point, which misses the band edges, and count from that functional's own valence-band top with no correction for the cell's charge, so they aren't transition levels. The nearest atoms needn't all be bonded.", "host_band_edges_on_r²SCAN's_structure_with_the_mean_potentials_aligned": {"r²SCAN": {"valence_band_top_eV": 0.0, "conduction_band_bottom_eV": 3.54}, "HSE06": {"valence_band_top_eV": -0.8, "conduction_band_bottom_eV": 3.83}}, "host_static_permittivity_in_r²SCAN_principal_values": [12.3, 12.3, 18.1], "r²SCAN": {"moments_and_shares": "within VASP's atomic spheres", "nearest_atoms_of_the_replaced_atom_Å": {"Ga": [1.93, 1.93, 2.07, 2.07]}, "by_charge": {"+7": {"nearest_atoms_Å": {"O": [1.84, 1.85, 1.86]}, "guest_off_its_site_Å": 2.06, "largest_move_of_a_host_atom_Å": 2.6, "the_cell's_moment_μB": 0, "highest_filled_orbital": {"eV": -0.14, "percent_on_the_guest": 0}, "lowest_empty_orbital": {"eV": 3.14, "percent_on_the_guest": 2}}, "+5": {"nearest_atoms_Å": {"O": [2.23, 2.63]}, "guest_off_its_site_Å": 1.17, "largest_move_of_a_host_atom_Å": 1.64, "the_cell's_moment_μB": 0, "highest_filled_orbital": {"eV": -0.06, "percent_on_the_guest": 0}, "lowest_empty_orbital": {"eV": 3.53, "percent_on_the_guest": 42}}, "+4": {"nearest_atoms_Å": {"O": [2.63, 2.66]}, "guest_off_its_site_Å": 1.24, "largest_move_of_a_host_atom_Å": 1.51, "the_cell's_moment_μB": 1, "moment_on_the_guest_μB": 0.35, "highest_filled_orbital": {"eV": 2.3, "percent_on_the_guest": 42}, "lowest_empty_orbital": {"eV": 3.62, "percent_on_the_guest": 38}}, "+3": {"nearest_atoms_Å": {"O": [1.81], "Ga": [2.38, 2.44]}, "guest_off_its_site_Å": 1.26, "largest_move_of_a_host_atom_Å": 1.07, "the_cell's_moment_μB": 0, "highest_filled_orbital": {"percent_on_the_guest": 31}, "lowest_empty_orbital": {"eV": 3.89, "percent_on_the_guest": 14}}, "+1": {"nearest_atoms_Å": {"O": [1.92], "Ga": [2.21, 2.26, 2.31]}, "guest_off_its_site_Å": 0.73, "largest_move_of_a_host_atom_Å": 0.71, "the_cell's_moment_μB": 0, "highest_filled_orbital": {"eV": 1.66, "percent_on_the_guest": 30}, "lowest_empty_orbital": {"eV": 4.22, "percent_on_the_guest": 28}}, "-1": {"nearest_atoms_Å": {"Ga": [2.18, 2.18, 2.27, 2.27]}, "guest_off_its_site_Å": 0.11, "largest_move_of_a_host_atom_Å": 0.33, "the_cell's_moment_μB": 0, "highest_filled_orbital": {"eV": 2.17, "percent_on_the_guest": 36}, "lowest_empty_orbital": {"eV": 4.95, "percent_on_the_guest": 2}}}}, "HSE06": {"moments_and_shares": "Hirshfeld's and Voronoi's, in our DFT code", "nearest_atoms_of_the_replaced_atom_Å": {"Ga": [1.93, 1.93, 2.07, 2.07]}, "by_charge": {"+7": {"nearest_atoms_Å": {"O": [1.81, 1.81, 1.83, 1.86]}, "guest_off_its_site_Å": 2.07, "largest_move_of_a_host_atom_Å": 2.61, "the_cell's_moment_μB": 0, "highest_filled_orbital": {"eV": -0.16, "percent_on_the_guest": 0}, "lowest_empty_orbital": {"eV": 4.47, "percent_on_the_guest": 1}}, "+5": {"nearest_atoms_Å": {"O": [2.21, 2.65]}, "guest_off_its_site_Å": 1.19, "largest_move_of_a_host_atom_Å": 1.64, "the_cell's_moment_μB": 0, "highest_filled_orbital": {"eV": -0.07, "percent_on_the_guest": 8}, "lowest_empty_orbital": {"eV": 4.79, "percent_on_the_guest": 40}}, "+4": {"nearest_atoms_Å": {"O": [2.68, 2.71]}, "guest_off_its_site_Å": 1.26, "largest_move_of_a_host_atom_Å": 1.5, "the_cell's_moment_μB": 1, "moment_on_the_guest_μB": 0.51, "highest_filled_orbital": {"eV": 2.7, "percent_on_the_guest": 46}, "lowest_empty_orbital": {"eV": 4.78, "percent_on_the_guest": 40}}, "+3": {"nearest_atoms_Å": {"Ga": [2.37, 2.44]}, "guest_off_its_site_Å": 1.29, "largest_move_of_a_host_atom_Å": 1.07, "the_cell's_moment_μB": 0, "highest_filled_orbital": {"eV": 2.04, "percent_on_the_guest": 36}, "lowest_empty_orbital": {"eV": 5.12, "percent_on_the_guest": 17}}, "+1": {"nearest_atoms_Å": {"O": [1.89], "Ga": [2.21, 2.29, 2.3]}, "guest_off_its_site_Å": 0.77, "largest_move_of_a_host_atom_Å": 0.72, "the_cell's_moment_μB": 0, "highest_filled_orbital": {"eV": 2.0, "percent_on_the_guest": 35}, "lowest_empty_orbital": {"eV": 5.52, "percent_on_the_guest": 29}}, "-1": {"nearest_atoms_Å": {"Ga": [2.2, 2.2, 2.26, 2.26]}, "guest_off_its_site_Å": 0.09, "largest_move_of_a_host_atom_Å": 0.34, "the_cell's_moment_μB": 0, "highest_filled_orbital": {"eV": 2.5, "percent_on_the_guest": 42}, "lowest_empty_orbital": {"eV": 6.06, "percent_on_the_guest": 1}}}}, "DD-RSH-CAM": {"moments_and_shares": "Hirshfeld's and Voronoi's, in our DFT code", "nearest_atoms_of_the_replaced_atom_Å": {"Ga": [1.93, 1.93, 2.07, 2.07]}, "by_charge": {"+7": {"nearest_atoms_Å": {"O": [1.81, 1.81, 1.85]}, "guest_off_its_site_Å": 2.07, "largest_move_of_a_host_atom_Å": 2.61, "the_cell's_moment_μB": 0, "highest_filled_orbital": {"eV": -0.17, "percent_on_the_guest": 0}, "lowest_empty_orbital": {"eV": 5.82, "percent_on_the_guest": 1}}, "+5": {"nearest_atoms_Å": {"O": [1.72, 2.2, 2.68]}, "guest_off_its_site_Å": 1.22, "largest_move_of_a_host_atom_Å": 1.65, "the_cell's_moment_μB": 0, "highest_filled_orbital": {"eV": 0.08, "percent_on_the_guest": 22}, "lowest_empty_orbital": {"eV": 6.14, "percent_on_the_guest": 40}}, "+4": {"nearest_atoms_Å": {"O": [2.72], "Ga": [2.75]}, "guest_off_its_site_Å": 1.29, "largest_move_of_a_host_atom_Å": 1.5, "the_cell's_moment_μB": 1, "moment_on_the_guest_μB": 0.53, "highest_filled_orbital": {"eV": 3.0, "percent_on_the_guest": 49}, "lowest_empty_orbital": {"eV": 6.16, "percent_on_the_guest": 41}}, "+3": {"nearest_atoms_Å": {"Ga": [2.37, 2.43]}, "largest_move_of_a_host_atom_Å": 1.07, "the_cell's_moment_μB": 0, "highest_filled_orbital": {"eV": 2.31, "percent_on_the_guest": 37}, "lowest_empty_orbital": {"eV": 6.47, "percent_on_the_guest": 17}}, "+1": {"nearest_atoms_Å": {"O": [1.87], "Ga": [2.21, 2.3, 2.31]}, "guest_off_its_site_Å": 0.77, "largest_move_of_a_host_atom_Å": 0.75, "the_cell's_moment_μB": 0, "highest_filled_orbital": {"eV": 2.27, "percent_on_the_guest": 37}, "lowest_empty_orbital": {"eV": 6.9, "percent_on_the_guest": 28}}, "-1": {"nearest_atoms_Å": {"Ga": [2.21, 2.21, 2.26, 2.26]}, "guest_off_its_site_Å": 0.07, "largest_move_of_a_host_atom_Å": 0.35, "the_cell's_moment_μB": 0, "highest_filled_orbital": {"eV": 2.81, "percent_on_the_guest": 44}, "lowest_empty_orbital": {"eV": 7.39, "percent_on_the_guest": 1}}}}}, "structure": {"host": {"relaxed_in": "r²SCAN", "relaxed_by": "our DFT code", "cell": {"a": 4.986, "c": 13.444}, "sites": [["Ga", "12c", 0, 0, 0.1446], ["O", "18e", 0.3036, 0, 0.25]], "starting_structure": "a measured one from the Crystallography Open Database"}, "defect_in_r²SCAN": {"supercell_vectors_Å": [[-4.986, -8.635, 0.0], [-9.971, 0.0, 0.0], [-4.986, -2.878, -8.962]], "the_16_nearest_atoms_from_the_guest_by_charge_Å": {"+7": [["O", 0.76, -1.26, 1.06], ["O", -1.49, -0.02, 1.05], ["O", 0.72, 1.31, 1.04], ["O", -0.68, -1.26, -1.16], ["O", 1.45, 0.05, -1.14], ["O", -0.8, 1.33, -1.04], ["Ga", -0.12, 0.21, -2.44], ["Ga", -0.02, 0.06, 2.49], ["Ga", -0.01, -2.98, -0.35], ["Ga", 2.55, 1.55, -0.32], ["Ga", -0.05, 3.01, 0.33], ["Ga", 2.61, -1.47, 0.44], ["Ga", -2.62, -1.48, 0.32], ["Ga", -2.63, 1.52, -0.29], ["O", -1.47, -2.81, 1.05], ["O", 1.73, -2.64, -1.1]], "+5": [["O", -1.14, -1.29, 0.2], ["O", -1.11, 1.34, 0.16], ["O", 0.43, -1.23, -1.81], ["O", 0.61, 1.54, -2.05], ["O", 0.63, -1.37, 2.44], ["Ga", -0.39, 0.13, -2.86], ["Ga", 2.23, 1.69, -0.8], ["Ga", 2.21, -1.51, 1.18], ["O", 0.41, 1.6, 2.41], ["Ga", -0.35, -2.84, -0.68], ["O", -2.12, 0.22, -2.1], ["Ga", -0.34, 2.93, 1.06], ["Ga", -0.38, 0.07, 3.12], ["O", 1.36, -2.9, 0.2], ["Ga", -2.85, 1.48, -0.7], ["O", -2.14, -0.05, 2.5]], "+4": [["O", -1.06, -1.39, 0.28], ["O", -1.12, 1.33, 0.33], ["O", 0.49, -1.57, -2.05], ["O", 0.72, 1.51, -2.07], ["Ga", -0.29, 0.03, -2.69], ["Ga", 2.28, 1.6, -0.75], ["O", -2.05, 0.14, -2.04], ["Ga", 2.22, -1.51, 1.2], ["O", 0.7, -1.44, 2.52], ["Ga", -0.28, -2.91, -0.65], ["O", 0.49, 1.58, 2.51], ["Ga", -0.28, 2.88, 1.13], ["Ga", -0.3, 0.01, 3.12], ["Ga", -2.79, 1.42, -0.64], ["O", -2.06, -0.12, 2.53], ["O", 1.43, -2.96, 0.24]], "+3": [["O", -1.11, 1.42, 0.0], ["O", -1.11, -1.42, -0.1], ["Ga", -0.17, 0.02, -2.37], ["Ga", -0.18, -0.03, 2.44], ["O", 0.8, -1.58, 2.28], ["O", 0.54, 1.67, 2.3], ["O", 0.81, 1.57, -2.38], ["O", 0.54, -1.67, -2.4], ["Ga", 2.34, -1.61, 0.94], ["Ga", 2.34, 1.6, -1.03], ["O", -2.01, -0.14, 2.24], ["Ga", -0.26, 2.93, 0.85], ["O", -2.0, 0.14, -2.34], ["Ga", -0.26, -2.92, -0.95], ["Ga", -2.78, -1.44, 0.83], ["Ga", -2.78, 1.44, -0.92]], "+1": [["O", 1.18, -0.04, -1.51], ["Ga", 0.87, 2.04, 0.03], ["Ga", 0.68, -1.55, 1.49], ["Ga", -2.05, 0.12, -1.06], ["O", -1.27, -1.6, -1.79], ["O", -1.12, 1.57, -1.92], ["O", 2.43, -1.3, 0.64], ["Ga", -2.08, 0.02, 2.01], ["O", 2.52, 1.44, 0.59], ["O", -2.7, -1.24, 0.56], ["Ga", 0.48, -1.49, -2.59], ["O", -2.7, 1.35, 0.55], ["O", -0.22, -3.03, 0.58], ["O", 1.35, -0.09, 2.85], ["Ga", 3.08, 0.02, -0.79], ["O", -0.97, -1.36, 2.76]], "-1": [["Ga", 1.06, 1.7, -0.87], ["Ga", 1.06, -1.71, 0.85], ["Ga", -1.65, -0.04, 1.55], ["Ga", -1.66, 0.04, -1.55], ["O", -2.46, 1.38, 0.0], ["O", -2.47, -1.39, -0.01], ["O", -0.66, -1.52, 2.37], ["O", -0.66, 1.51, -2.38], ["O", 1.73, -0.15, 2.35], ["O", 1.73, 0.15, -2.35], ["O", -0.9, 1.64, 2.34], ["O", -0.9, -1.64, -2.34], ["O", 2.76, 1.35, -0.03], ["O", 2.76, -1.36, 0.02], ["O", 0.11, 3.14, -0.01], ["O", 0.11, -3.15, 0.0]]}}}, "notes": {"on all the methods": ["Charges from +7 to −1 were calculated, in a supercell of 80 atoms whose images lie 10.0 Å apart. There, at one mean-value k-point, away from Γ, VASP relaxed 173 defect structures with PBEsol, and then, with r²SCAN, the best at each charge that the defect held. A relaxation stops, often at its first step in the second functional, once it is predicted to gain under 4 meV more in the first or 8 meV in the second (16 after its first step), and that gain is counted. One that runs out of steps may have up to 50 meV left. The size correction (after Kumagai and Oba) uses a static permittivity of 12.3 to 18.1 by axis. Of the structures in PBEsol, 92 began from random distortions, at charges of +7, +6, +5, +4, +3, +2, +1, 0 and −1, and twelve of these came to no usable end. Where PBEsol left other forms near the best there, the lowest few were relaxed in r²SCAN too. Last, 13 in PBEsol began from the best structure of a nearby charge. That stage, with its finds carried to nearby charges, lowered the first supercell's own state by 1.51 eV at +5, 1.58 eV at +4 and 0.45 eV at +3. Since the first supercell's size can decide between close structures, four more of them, at charges of +5, +4 and +3, were relaxed in r²SCAN in a larger one too. No clearly lower state came of that.", "Only the nearest neighbours are listed, so longer bonds may be left out.", "Every value leaves out spin–orbit coupling, which in r²SCAN hardly changes the host's gap.", "The host was relaxed with its symmetry kept. On a coarser k-mesh that both codes took, VASP's gap with the supercell's PAW files differs from our DFT code's in HSE06 by −0.019 eV (−0.4%), and in DD-RSH-CAM by −0.041 eV (−0.7%). The conduction-band bottom is set by our DFT code's gap, so depths below it from VASP's cells would change by as much against VASP's own.", "DD-RSH-CAM's share of exact exchange comes from the electronic permittivity in r²SCAN, and wasn't made self-consistent. Fitted to the screening in the random-phase approximation on r²SCAN's bands, its inverse range is 1.53 Å⁻¹.", "The search can still miss a lower structure. In 91 settled defects of a random sample, twelve further random starting structures at each charge that they held lowered the least energy at some Fermi level by over 0.1 eV in 11, in r²SCAN's first supercell. The median of those falls was 0.4 eV (17% of the gap), and the largest 1.9 eV. Counting unstable charges too, 27 of 424 states fell by over 0.1 eV. This record's values include no such further random structures.", "At a charge of +3, the stage with random starts replaced the search's earlier state, for a gain of under 0.5 eV. That earlier state may not have gone on to any larger supercell or hybrid, where it could be the lower. ", "To scale any error here, 0.1 eV is 2.2% of this crystal's gap in HSE06. The tests and other runs of ours that the methods' notes cite mostly used earlier builds of the programs."], "on r²SCAN": ["Aligned by the mean electrostatic potential, HSE06's valence-band top lies 0.80 eV below r²SCAN's, and its conduction-band bottom 0.29 eV above r²SCAN's, whose gap is 3.54 eV with the supercell's settings. Unless it is said below, a deep level stays put while those edges move, so its depth changes by that edge's shift.", "With r²SCAN, VASP also relaxed the states that are stable or nearly so in a larger supercell, of 190 atoms whose images lie 13.3 Å apart, and corrected them likewise. That changed their energies by +0.12 eV at +7, +0.05 eV at +6, +0.19 eV at +5, +0.05 eV at +4, −0.12 eV at +3, −0.03 eV at +2, −0.05 eV at +1, −0.17 eV at 0 and −0.23 eV at −1. The results include those changes, while the structures and the relaxation that follows a capture are the first cell's. Any other charge takes the change of the nearest one that was repeated. Counting from the valence-band top, the first cell alone gave (+7/+5) at 0.18 eV; (+5/+4) at 2.50 eV; (+4/+1) at 2.79 eV; (+1/−1) at 3.46 eV. A still larger cell might move (+5/+4), (+4/+3) and the formation energy by up to as much again, either way.", "The level (+7/+5) takes more than one electron at once (negative U), and there the charge +6 lies 1.16 eV higher. The level (+3/+1) takes more than one electron at once (negative U), and there the charge +2 lies 0.43 eV higher. The level (+1/−1) takes more than one electron at once, but there the charge 0 lies 0.03 eV higher, so near that a negative U isn't shown.", "At a charge of −1, it has 4 Ga at 2.18 to 2.27 Å, where O had 4 Ga at 1.93 to 2.07 Å. At a charge of +1, it has 1 O at 1.92 Å and 3 Ga at 2.21 to 2.31 Å, where O had 4 Ga at 1.93 to 2.07 Å (of which 1 Ga is now 2.90 Å away), and lies 0.7 Å off the site, and one Ga atom has moved 0.7 Å away from the defect's site. At a charge of +3, it has 2 O at 1.80 Å, where O had 4 Ga at 1.93 to 2.07 Å (of which 4 Ga are now 2.38 to 3.01 Å away), and lies 1.3 Å off the site, and 2 Ga atoms have moved 0.9 to 1.1 Å away from the defect's site. At a charge of +5, it has 2 O at 1.74 Å, where O had 4 Ga at 1.93 to 2.07 Å (of which 4 Ga are now 2.89 to 3.14 Å away), and lies 1.2 Å off the site, and 2 Ga atoms have moved 1.5 to 1.6 Å away from the defect's site.", "At a charge of −1 the defect can capture a hole from the valence-band top, which frees 3.34 eV. The atoms then move, by 1.9 amu^½ Å in mass-weighted distance, and give 0.89 eV to phonons, so the emission peaks at 2.44 eV. Of that relaxation, 0.36 eV is the correction for the cell's size, mostly for the ions' polarisation beyond it. The motion and its forces are only those within the cell. By the forces that set off that motion, the phonons' mean energy is 62 meV, and so the Huang–Rhys factor is 14. That makes the band 0.55 eV wide at half its height in the cold, and 0.61 eV at 300 K. The two states' parabolas cross 1.7 eV up, which is the classical barrier to capture without light. Any error in HSE06's gap passes into these energies. This capture is at the level (0/−1), 3.34 eV above the valence-band top and 1.30 eV below the conduction-band bottom. That isn't among the levels above, since the state at a charge of 0 misses being stable by 0.03 eV where it comes nearest. In that state, with one unpaired electron and 46% of the atoms' spin on one As, it has 4 Ga at 2.19 to 2.36 Å, where O had 4 Ga at 1.93 to 2.07 Å. Stiff modes rule the phonons' mean energy, so the Huang–Rhys factor is a lower bound. The hole is taken from its band's edge, though by this method it first traps itself in this crystal, by 0.56 eV, which would lower the zero-phonon line by as much. In our tests of an earlier version of this method in GaN, emission peaks were 0.15 to 0.9 eV too low, or 4 to 26% of its gap.", "That near the valence-band top, and at so high a charge, (+7/+5) may not lie in the gap at all, given the error of the correction for the cell's size. At a charge of +7 the correction for the cell's size is 7.1 eV. It takes the charge as a point, and hasn't been tested here at so high a charge, so what rests on that state is less sure than usual.", "With the Fermi level at the valence-band top, the formation energy is −7.39 eV at a charge of +6. By these runs that charge is never stable.", "O₂ is taken as no richer than at 1000 K and 1 bar, and all else is at 0 K. With the Fermi level less than 1.67 eV above the valence-band top its energy is below zero, so it would form until it had pushed the Fermi level back.", "The size correction reaches 7.1 eV in the first supercell, so the energy at a charge of +7, +5, +4 and +3 is less sure. The level (+7/+5) lies inside r²SCAN's own valence band, and would leave the gap if it moved with that edge to HSE06's. By this method, the last hole at a charge of +7 is bound hardly more deeply, if at all, than one that traps itself in the perfect crystal, which gains 0.56 eV with its self-interaction avoided. So it may belong or pass to the host, and that charge may not be stable. Its structure at a charge of +7 isn't described here, and may differ by bonds that are broken or made. HSE06 often makes so wide a gap too narrow, by a few tenths of an eV or, in the widest, by over 2 eV, so levels may lie further from one edge or both than is given, and one just inside the true gap may be missed. The edges' error also passes into the formation energies of charged states, and of those with a shallow or localised carrier.", "The chemical potentials rest on energies at 0 K in r²SCAN, by our DFT code, of the elements, the host and any competing phases, each relaxed within its symmetry and searched for lower magnetic states in small cells. Those phases were picked from lists of known and predicted crystals by earlier calculations and learned potentials' estimates, so one may have been missed. Unmeasured cells that seem to be only the host with a little of the guest weren't counted."], "on HSE06": ["Our DFT code then relaxed the perfect cell and nine of the defect's structures in HSE06, on the same lattice. The perfect cell's atoms hardly moved. The valence-band top and the gap of 4.64 eV are HSE06's by our DFT code for the crystal's own cell, whose atoms were relaxed likewise, but on a k-mesh and with its symmetry kept. That hardly changed the gap.", "At each structure's end our DFT code searched for a lower electronic state, with the net spin free. The atoms were held in that search, so it can miss a state that is lower only once they have moved. For the states that count it found none more than 0.03 eV lower.", "With r²SCAN, VASP also relaxed the states that are stable or nearly so in a larger supercell, of 190 atoms whose images lie 13.3 Å apart, and corrected them likewise. That changed their energies by +0.12 eV at +7, +0.05 eV at +6, +0.19 eV at +5, +0.05 eV at +4, −0.12 eV at +3, −0.03 eV at +2, −0.05 eV at +1, −0.17 eV at 0 and −0.23 eV at −1. HSE06 wasn't run in that cell, and its energies at those charges are given the same changes. A still larger cell might move a level by up to as much again, either way. Any other charge takes the change of the nearest one that was repeated.", "As the Fermi level rises through the gap, the defect's charge goes from +7 to +5, then +4, then +3, then +1, then −1. (+7/+5) lies 0.45 eV above the valence-band top and 4.19 eV below the conduction-band bottom. It takes more than one electron at once (negative U), and there the charge +2 lies 0.59 eV higher. (+1/−1) lies 3.40 eV above the valence-band top and 1.24 eV below the conduction-band bottom. It takes more than one electron at once (negative U), and there the charge 0 lies 0.18 eV higher.", "Counting from the valence-band top, the study from r²SCAN's energies, in the same gap, has (+7/+5) at 0.21 eV; (+5/+4) at 2.36 eV; (+4/+3) at 2.66 eV; (+3/+1) at 2.81 eV; (+1/−1) at 3.37 eV.", "At a charge of −1, it has 4 Ga at 2.20 to 2.26 Å, where O had 4 Ga at 1.93 to 2.07 Å. At a charge of +1, it has 1 O at 1.89 Å and 2 Ga at 2.21 to 2.29 Å, where O had 4 Ga at 1.93 to 2.07 Å (of which 2 Ga are now 2.30 to 2.94 Å away), and lies 0.8 Å off the site, and one Ga atom has moved 0.7 Å away from the defect's site. At a charge of +5, it has 2 O at 1.72 Å, where O had 4 Ga at 1.93 to 2.07 Å (of which 4 Ga are now 2.89 to 3.15 Å away), and lies 1.2 Å off the site, and 2 Ga atoms have moved 1.5 to 1.6 Å away from the defect's site.", "The defect's own relaxation in HSE06 gained 0.06 eV at +7, 0.05 eV at +6, 0.04 eV at +5, 0.05 eV at +4, 0.05 eV at +3, 0.05 eV at +2, 0.03 eV at +1, 0.03 eV at 0 and 0.03 eV at −1.", "The following capture's numbers are only for information, and aren't settled, since one of its two states isn't counted as stable. At a charge of −1 the defect can capture a hole from the valence-band top, which frees 3.22 eV. The atoms then move, by 2.1 amu^½ Å in mass-weighted distance, and give 0.92 eV to phonons, so the emission peaks at 2.29 eV. Of that relaxation, 0.37 eV is the correction for the cell's size, mostly for the ions' polarisation beyond it. The motion and its forces are only those within the cell. By the forces that set off that motion, the phonons' mean energy is 60 meV, and so the Huang–Rhys factor is 15. That makes the band 0.56 eV wide at half its height in the cold, and 0.61 eV at 300 K. The two states' parabolas cross 1.4 eV up, which is the classical barrier to capture without light. Any error in HSE06's gap passes into these energies. This capture is at the level (0/−1), 3.22 eV above the valence-band top and 1.42 eV below the conduction-band bottom. That isn't among the levels above, since the state at a charge of 0 misses being stable by 0.18 eV where it comes nearest. In that state, with one unpaired electron and 51% of the atoms' spin on one As, it has 4 Ga at 2.21 to 2.36 Å, where O had 4 Ga at 1.93 to 2.07 Å.", "At a charge of +7 the correction for the cell's size is 5.7 eV. It takes the charge as a point, and hasn't been tested here at so high a charge, so what rests on that state is less sure than usual.", "The charge +4 is stable by only 0.11 eV, which is within this method's error, so it may not be stable at all. In the study in r²SCAN, the last hole at a charge of +7 is bound hardly more deeply, if at all, than one that traps itself in the perfect crystal, which gains 0.56 eV with its self-interaction avoided. So it may belong or pass to the host, and that charge may not be stable. HSE06 often makes so wide a gap too narrow, by a few tenths of an eV or, in the widest, by over 2 eV, so levels may lie further from one edge or both than is given, and one just inside the true gap may be missed."], "on DD-RSH-CAM": ["Our DFT code then relaxed the perfect cell and nine of the defect's structures in DD-RSH-CAM, on the same lattice. The perfect cell's atoms moved by up to 0.01 Å, which gained 0.00 eV, and the defect's structures were given the same moves beforehand. The valence-band top and the gap of 5.89 eV are DD-RSH-CAM's by our DFT code for the crystal's own cell, whose atoms were relaxed likewise, but on a k-mesh and with its symmetry kept. That hardly changed the gap. DD-RSH-CAM's share of exact exchange falls from 100% at short range to 25% at long range, which is the inverse of the crystal's electronic permittivity, and is half way between at 0.3 Å.", "At each structure's end our DFT code searched for a lower electronic state, with the net spin free. The atoms were held in that search, so it can miss a state that is lower only once they have moved. For the states that count it found none more than 0.03 eV lower.", "With r²SCAN, VASP also relaxed the states that are stable or nearly so in a larger supercell, of 190 atoms whose images lie 13.3 Å apart, and corrected them likewise. That changed their energies by +0.12 eV at +7, +0.05 eV at +6, +0.19 eV at +5, +0.05 eV at +4, −0.12 eV at +3, −0.03 eV at +2, −0.05 eV at +1, −0.17 eV at 0 and −0.23 eV at −1. DD-RSH-CAM wasn't run in that cell, and its energies at those charges are given the same changes. A still larger cell might move a level by up to as much again, either way. Any other charge takes the change of the nearest one that was repeated.", "As the Fermi level rises through the gap, the defect's charge goes from +7 to +5, then +4, then +3, then +1, then −1. (+7/+5) lies 1.48 eV above the valence-band top and 4.42 eV below the conduction-band bottom. It takes more than one electron at once (negative U), and there the charge +6 lies 1.08 eV higher. (+5/+4) lies 3.17 eV above the valence-band top and 2.73 eV below the conduction-band bottom. (+4/+3) lies 3.49 eV above the valence-band top and 2.41 eV below the conduction-band bottom. (+3/+1) lies 3.83 eV above the valence-band top and 2.06 eV below the conduction-band bottom. It takes more than one electron at once (negative U), and there the charge +2 lies 0.68 eV higher. (+1/−1) lies 4.31 eV above the valence-band top and 1.58 eV below the conduction-band bottom. It takes more than one electron at once (negative U), and there the charge 0 lies 0.22 eV higher.", "Counting from the valence-band top, the study from r²SCAN's energies, in HSE06's gap of 4.6 eV, has (+7/+5) at 0.21 eV; (+5/+4) at 2.36 eV; (+4/+3) at 2.66 eV; (+3/+1) at 2.81 eV; (+1/−1) at 3.37 eV. That puts (+7/+5) 4.43 eV, (+5/+4) 2.28 eV, (+4/+3) 1.97 eV, (+3/+1) 1.83 eV and (+1/−1) 1.27 eV below HSE06's conduction-band bottom.", "At a charge of −1, it has 4 Ga at 2.21 to 2.26 Å, where O had 4 Ga at 1.93 to 2.07 Å. At a charge of +1, it has 1 O at 1.87 Å and 1 Ga at 2.21 Å, where O had 4 Ga at 1.93 to 2.07 Å (of which 3 Ga are now 2.30 to 2.95 Å away), and lies 0.8 Å off the site, and one Ga atom has moved 0.7 Å away from the defect's site.", "The defect's own relaxation in DD-RSH-CAM gained 0.20 eV at +7, 0.18 eV at +6, 0.13 eV at +5, 0.13 eV at +4, 0.12 eV at +3, 0.13 eV at +2, 0.08 eV at +1, 0.06 eV at 0 and 0.07 eV at −1.", "The following capture's numbers are only for information, and aren't settled, since one of its two states isn't counted as stable. At a charge of −1 the defect can capture a hole from the valence-band top, which frees 4.09 eV. The atoms then move, by 2.3 amu^½ Å in mass-weighted distance, and give 1.07 eV to phonons, so the emission peaks at 3.02 eV. Of that relaxation, 0.38 eV is the correction for the cell's size, mostly for the ions' polarisation beyond it. The motion and its forces are only those within the cell. By the forces that set off that motion, the phonons' mean energy is 61 meV, and so the Huang–Rhys factor is 17. That makes the band 0.60 eV wide at half its height in the cold, and 0.66 eV at 300 K. The two states' parabolas cross 2.1 eV up, which is the classical barrier to capture without light. Any error in DD-RSH-CAM's gap passes into these energies. This capture is at the level (0/−1), 4.09 eV above the valence-band top and 1.80 eV below the conduction-band bottom. That isn't among the levels above, since the state at a charge of 0 misses being stable by 0.22 eV where it comes nearest. In that state, with one unpaired electron and 52% of the atoms' spin on one As, it has 4 Ga at 2.22 to 2.37 Å, where O had 4 Ga at 1.93 to 2.07 Å.", "At a charge of +7 the correction for the cell's size is 5.7 eV. It takes the charge as a point, and hasn't been tested here at so high a charge, so what rests on that state is less sure than usual.", "In the study in r²SCAN, the last hole at a charge of +7 is bound hardly more deeply, if at all, than one that traps itself in the perfect crystal, which gains 0.56 eV with its self-interaction avoided. So it may belong or pass to the host, and that charge may not be stable. In our tests on oxides of Zn, Cd or main-group metals, DD-RSH-CAM's gap was usually wider than the measured one, in nine of them by 0.7 eV on average. So this gap may be too wide, and levels may lie nearer one edge or both than is given."]}, "run_times": ["HSE06 single point, with a search for lower states, in our DFT code, 2 runs (80 atoms): 212 to 628 s each on 8 vCPUs (AMD EPYC).", "HSE06 relaxation, with a search for lower states, in our DFT code, 4 runs (80 atoms): 111 to 1,161 s each on 8 vCPUs (AMD EPYC, Intel Xeon).", "HSE06 band edges of the host in our DFT code (10 atoms): 11 s on 16 vCPUs (AMD EPYC).", "HSE06 relaxation of the host's own cell in our DFT code (10 atoms): 19 s on 8 vCPUs (AMD EPYC).", "HSE06 relaxation, with a search for lower states, in our DFT code, 6 runs (80 atoms): 13 to 21 s each on one H200.", "DD-RSH-CAM single point, with a search for lower states, in our DFT code, 2 runs (80 atoms): 341 to 581 s each on 8 vCPUs (AMD EPYC).", "DD-RSH-CAM relaxation, with a search for lower states, in our DFT code, 4 runs (80 atoms): 235 to 1,490 s each on 8 vCPUs (AMD EPYC, Intel Xeon).", "DD-RSH-CAM band edges of the host in our DFT code (10 atoms): 16 s on 16 vCPUs (AMD EPYC).", "DD-RSH-CAM relaxation of the host's own cell in our DFT code (10 atoms): 51 s on 8 vCPUs (AMD EPYC).", "DD-RSH-CAM band edges of the host in our DFT code (10 atoms): 34 s on 8 vCPUs (AMD EPYC).", "DD-RSH-CAM relaxation, with a search for lower states, in our DFT code, 6 runs (80 atoms): 24 to 33 s each on one H200.", "HSE06 single point of a reference in our DFT code, 2 runs (2 atoms): 10 to 57 s each on 8 vCPUs (AMD EPYC).", "r²SCAN single point, with a search for lower states, in our DFT code, 7 runs (80 atoms): 33 to 172 s each on 8 vCPUs (AMD EPYC, Intel Xeon).", "r²SCAN single point of a reference in our DFT code, 2 runs (2 atoms): 6 to 9 s each on 8 vCPUs (AMD EPYC).", "G₀W₀ of the host in our DFT code (10 atoms): 5 s on 16 vCPUs (AMD EPYC).", "G₀W₀ of a doped supercell in our DFT code, 4 runs (80 atoms): 86 to 132 s each on 16 vCPUs (Intel Xeon)."]}